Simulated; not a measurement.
{"material": "AlN with La on 8.33% of the cation sites, with the dopants confined to every second basal plane, stress-free", "wanted": "its permittivity, stiffness and piezoelectric constants", "series": ["AlN with 4 La on cation sites, in a cell of 48 formula units, stress-free: the dopants' arrangement changes", "AlN with 4 X on cation sites, in a cell of 48 formula units, with the dopants confined to every second basal plane, stress-free: the element X changes", "AlN with n La on cation sites, in a cell of 48 formula units, with the dopants confined to every second basal plane, stress-free: the number n changes"], "method": "Plane-wave PAW DFT in our DFT code, at 0 K, in a neutral periodic cell of 48 formula units, Al44La4N48, with a smooth cutoff centred at 570 eV (510 in HSE06). Structures were searched with the learned potential PET-MAD, and relaxed on the forces of r²SCAN+rVV10. The cell's a and c are relaxed, and it keeps its hexagonal shape. Values in r²SCAN, PBEsol, LDA and HSE06 are each relaxed again in that functional, on its own lattice. Gaps are between the last filled and the first empty level on four k-points that include Γ, after a search for lower electronic states. Optical permittivities and Born charges are by perturbation theory, on k-points that our DFT code refines. The ions' harmonic response, the stiffness and the Berry phases are by finite differences on the k-point (¼, ¼, ¼), and in HSE06 on those four points.", "definitions": "Permittivities are relative and at fixed strain, stiffnesses are at fixed field, and piezoelectric constants are the proper ones. All are those of one domain, with no part from moving walls, hopping defects or a change of phase. Axis 3 is c, from a cation to the anion that it bonds along c, and the tensors are averaged about it. d33f = e33/C33 and e31f = e31 − e33·C13/C33 are a clamped film's, kt² = e33²/(e33² + ε₀·ε33·C33), and the sound speed is the longitudinal one at open circuit. The effective polar frequency is that at which one vibration with all the Born charges' strength would give the ions' part of the permittivity. The shifts are means along axis 3, for a field or a strain along it, and linearity is tested only there. Coordinations are Hoppe's effective ones.", "known_errors": ["Mean errors of r²SCAN+rVV10 against measurements at room temperature, with marks that were set beforehand: undoped wurtzites' stiffness, 5% on 15 values (mark 10%); undoped wurtzites' piezoelectric constants, 17% on 6 values (mark 20%); undoped wurtzites' static permittivity, 8% on 5 values (mark 15%); AlScN's stiffness, 5% on 14 values (mark 10%) and 8% on 6 changes with doping (mark 50%); AlScN's piezoelectric constants e, 10% on 11 values (mark 20%) and 22% on 2 changes with doping (mark 50%); AlScN's piezoelectric constants d, 13% on 7 values (mark 30%); d33 in wurtzite alloys other than AlScN, 57% on 4 values (mark 30%), which misses; their gain in d33, 37% on 6 changes with doping (mark 50%); AlN alloys' coupling, 36% on 7 values (mark 30%) and 65% on 2 changes with doping (mark 50%), which misses; AlN alloys' sound speed, 6% on 5 values (mark 7%) and 20% on 3 changes with doping (mark 50%); AlN alloys' static permittivity, 19% on 8 values (mark 20%); wurtzites' optical permittivity, 12% on 11 values (mark 10%) and 37% on 5 changes with doping (mark 50%), which misses.", "For AlN and its alloys alone, the sizes were off by these amounts: static permittivity −35 to +15% (9 values); constants e −13 to +24% (14 values); constants d −22 to +28% (9 values); coupling −4 to +94% (7 values); stiffness −16 to +14% (19 values); optical permittivity −6 to −3% (3 values).", "Most alloys' measured values are films' or resonators', and laboratories differ by up to about half, so that error may not all be the method's. Strained films, GaN's piezoelectric constants and hosts other than AlN, GaN and ZnO weren't checked against measurements.", "Against denser k-meshes, in three alloys, the semilocal permittivities, stiffnesses and e33 moved by 0.2% at most, and the shears' e by under 2%.", "In 8 polar cells VASP, along our DFT code's patterns of shifts, differed on average by 12.6% in the ions' part of ε33, 1.2% in e33 and 0.3% in C33.", "In 12 nitride alloys, the standard deviation between two or three quasi-random arrangements was 0 to 8% in e33, 1 to 12% in d33f and 0 to 5% in ε33."], "phases": {"wurtzite": {"static_permittivity_33": {"r²SCAN+rVV10": 10.53, "r²SCAN": 10.57, "PBEsol": 11.29, "LDA": 11.03, "HSE06": 10.41}, "static_permittivity_11": {"r²SCAN+rVV10": 9.53, "r²SCAN": 9.55, "PBEsol": 10.12, "LDA": 9.92, "HSE06": 9.37}, "optical_permittivity_33": {"r²SCAN+rVV10": 4.77, "r²SCAN": 4.75, "PBEsol": 5.21, "LDA": 5.12, "HSE06": 4.63}, "optical_permittivity_11": {"r²SCAN+rVV10": 4.69, "r²SCAN": 4.67, "PBEsol": 5.13, "LDA": 5.04, "HSE06": 4.55}, "e33_C_per_m2": {"r²SCAN+rVV10": 1.27, "r²SCAN": 1.22, "PBEsol": 1.38, "LDA": 1.43, "HSE06": 1.29}, "e31_C_per_m2": {"r²SCAN+rVV10": -0.54, "r²SCAN": -0.52, "PBEsol": -0.59, "LDA": -0.61, "HSE06": -0.55}, "e15_C_per_m2": {"r²SCAN+rVV10": -0.49, "r²SCAN": -0.47, "PBEsol": -0.51, "LDA": -0.54, "HSE06": -0.48}, "d33_pm_per_V": {"r²SCAN+rVV10": 4.7, "r²SCAN": 4.6, "PBEsol": 5.8, "LDA": 5.7, "HSE06": 4.9}, "d31_pm_per_V": {"r²SCAN+rVV10": -2.2, "r²SCAN": -2.1, "PBEsol": -2.7, "LDA": -2.6, "HSE06": -2.3}, "d15_pm_per_V": {"r²SCAN+rVV10": -5.2, "r²SCAN": -4.9, "PBEsol": -6.0, "LDA": -6.1, "HSE06": -5.0}, "d33f_pm_per_V": {"r²SCAN+rVV10": 3.5, "r²SCAN": 3.38, "PBEsol": 4.13, "LDA": 4.09, "HSE06": 3.6}, "e31f_C_per_m2": {"r²SCAN+rVV10": -0.9, "r²SCAN": -0.86, "PBEsol": -1.01, "LDA": -1.06, "HSE06": -0.93}, "thickness_coupling_kt2_percent": {"r²SCAN+rVV10": 4.5, "r²SCAN": 4.2, "PBEsol": 5.4, "LDA": 5.6, "HSE06": 4.8}, "C33_GPa": {"r²SCAN+rVV10": 362, "r²SCAN": 360, "PBEsol": 333, "LDA": 350, "HSE06": 359}, "C11_GPa": {"r²SCAN+rVV10": 339, "r²SCAN": 338, "PBEsol": 316, "LDA": 330, "HSE06": 339}, "C12_GPa": {"r²SCAN+rVV10": 134, "r²SCAN": 131, "PBEsol": 130, "LDA": 137, "HSE06": 133}, "C13_GPa": {"r²SCAN+rVV10": 103, "r²SCAN": 101, "PBEsol": 103, "LDA": 108, "HSE06": 105}, "C44_GPa": {"r²SCAN+rVV10": 94, "r²SCAN": 95, "PBEsol": 86, "LDA": 88, "HSE06": 95}, "sound_speed_along_c_km_per_s": {"r²SCAN+rVV10": 10.04, "r²SCAN": 10.02, "PBEsol": 9.7, "LDA": 9.83, "HSE06": 10.01}, "gap_eV": {"r²SCAN+rVV10": 3.2, "r²SCAN": 3.22, "PBEsol": 2.62, "LDA": 2.72, "HSE06": 4.04}, "lattice_constants_A": {"r²SCAN+rVV10": [3.174, 5.093], "r²SCAN": [3.179, 5.1], "PBEsol": [3.181, 5.095], "LDA": [3.156, 5.057], "HSE06": [3.176, 5.086]}, "what_explains_them_in_r²SCAN+rVV10": {"c_over_a": 1.604, "mean_u": 0.3812, "least_and_most_buckling_of_a_column_A": [0.12, 0.72], "volume_per_cation_site_A3": 22.22, "density_g_per_cm3": 3.761, "by_element": {"Al": {"coordination": 4.0, "bond_A": 1.904, "bader_charge_e": 2.49, "born_charge_11_33_e": [2.58, 2.68], "shift_against_N_pm_per_MV_per_cm": 0.23, "shift_against_N_pm_per_percent_of_strain": 0.81}, "La": {"coordination": 4.2, "bond_A": 2.321, "bader_charge_e": 1.81, "born_charge_11_33_e": [3.82, 3.91], "shift_against_N_pm_per_MV_per_cm": 0.37, "shift_against_N_pm_per_percent_of_strain": 1.62}, "N": {"coordination": 3.7, "bond_A": 1.908, "bader_charge_e": -2.43, "born_charge_11_33_e": [-2.68, -2.79]}}, "largest_shear_stress_that_the_held_shape_leaves_GPa": 0.5, "effective_polar_frequency_11_33_per_cm": [587, 559], "ions'_part_of_the_permittivity_33": {"linear": 5.76, "between fields of ±1 MV/cm": 5.76}, "with_the_ions_clamped": {"e33_C_per_m2": -0.54, "C33_GPa": 446}, "ions'_part_of_e33_C_per_m2": {"linear": 1.8, "between strains of ±0.5%": 1.81}}}}, "changes": {"from": "AlN with La on 8.33% of the cation sites, stress-free", "the wurtzite phase's static permittivity along c": {"r²SCAN+rVV10": -0.8, "r²SCAN": -0.78, "PBEsol": -0.82, "LDA": -0.82, "HSE06": -0.77, "methods_agree_on_the_sign": "yes"}, "the wurtzite phase's e33, in C/m²": {"r²SCAN+rVV10": -0.23, "r²SCAN": -0.23, "PBEsol": -0.23, "LDA": -0.25, "HSE06": -0.23, "methods_agree_on_the_sign": "yes"}, "the wurtzite phase's d33 with its plane clamped, in pm/V": {"r²SCAN+rVV10": -0.96, "r²SCAN": -0.93, "PBEsol": -1.06, "LDA": -1.06, "HSE06": -0.93, "methods_agree_on_the_sign": "yes"}, "the wurtzite phase's thickness coupling kt², in %": {"r²SCAN+rVV10": -1.8, "r²SCAN": -1.7, "PBEsol": -1.8, "LDA": -2.0, "HSE06": -1.7, "methods_agree_on_the_sign": "yes"}, "the wurtzite phase's C33, in GPa": {"r²SCAN+rVV10": 25, "r²SCAN": 24, "PBEsol": 23, "LDA": 25, "HSE06": 24, "methods_agree_on_the_sign": "yes"}}, "r²SCAN+rVV10_structure_of_the_wurtzite_phase": {"cell_A": [[9.522, 0.0, 0.0], [0.0, 10.995, 0.0], [0.0, 0.0, 10.186]], "fractional_positions": {"Al": "0.0007 0.9934 0.9962; 0.1617 0.2568 0.9980; 0.9973 0.1638 0.2456; 0.1563 0.4137 0.2413; 0.9885 0.9972 0.5007; 0.1524 0.2554 0.4955; 0.0003 0.1661 0.7469; 0.1627 0.4169 0.7604; 0.9968 0.5011 0.0003; 0.1600 0.7422 0.0002; 0.9977 0.6643 0.2494; 0.1541 0.9106 0.2539; 0.9894 0.4972 0.4979; 0.1562 0.7483 0.4974; 0.0003 0.6640 0.7486; 0.1615 0.9119 0.7559; 0.5023 0.2684 0.9967; 0.3326 0.1789 0.2549; 0.5090 0.4153 0.2405; 0.5101 0.2576 0.4971; 0.3340 0.1805 0.7518; 0.5028 0.4193 0.7615; 0.3299 0.5010 0.9996; 0.5057 0.7362 0.0006; 0.3322 0.6737 0.2442; 0.5064 0.9103 0.2700; 0.5065 0.7461 0.5008; 0.3330 0.6674 0.7607; 0.5056 0.9082 0.7470; 0.8348 0.2595 0.9955; 0.6662 0.1679 0.2606; 0.8327 0.4159 0.2498; 0.6751 0.9986 0.5035; 0.8357 0.2499 0.4982; 0.6673 0.1769 0.7401; 0.8350 0.4164 0.7480; 0.6744 0.5015 0.9994; 0.8399 0.7429 0.9965; 0.6686 0.6649 0.2490; 0.8341 0.9130 0.2618; 0.6761 0.4974 0.4979; 0.8324 0.7451 0.4994; 0.6684 0.6636 0.7497; 0.8405 0.9106 0.7420", "La": "0.3375 0.0037 0.0020; 0.3226 0.0048 0.4988; 0.3320 0.4938 0.4951; 0.6810 0.0074 0.9991", "N": "0.9938 0.9983 0.1850; 0.1629 0.2461 0.1839; 0.9969 0.1598 0.4362; 0.1288 0.4066 0.4225; 0.0039 0.0007 0.6867; 0.1635 0.2533 0.6860; 0.9980 0.1637 0.9378; 0.1589 0.4200 0.9475; 0.9943 0.5009 0.1861; 0.1618 0.7483 0.1864; 0.9955 0.6598 0.4387; 0.1260 0.9014 0.4321; 0.0013 0.4990 0.6879; 0.1678 0.7478 0.6884; 0.0008 0.6593 0.9368; 0.1470 0.8997 0.9366; 0.3315 0.0003 0.2421; 0.5030 0.2463 0.1839; 0.3323 0.2126 0.4343; 0.5358 0.4082 0.4215; 0.3342 0.0039 0.7344; 0.4992 0.2578 0.6834; 0.3341 0.2067 0.9310; 0.5037 0.4309 0.9487; 0.3319 0.4989 0.1975; 0.5037 0.7503 0.1888; 0.3316 0.6989 0.4280; 0.5272 0.9043 0.4515; 0.3317 0.4993 0.7264; 0.4995 0.7412 0.6878; 0.3306 0.6667 0.9490; 0.5117 0.8844 0.9238; 0.6672 0.9999 0.2268; 0.8307 0.2486 0.1877; 0.6691 0.1650 0.4483; 0.8328 0.4128 0.4383; 0.6713 0.0026 0.6966; 0.8386 0.2518 0.6850; 0.6652 0.2050 0.9212; 0.8379 0.4204 0.9364; 0.6722 0.5014 0.1855; 0.8333 0.7508 0.1894; 0.6689 0.6608 0.4384; 0.8319 0.9107 0.4483; 0.6672 0.4980 0.6892; 0.8338 0.7447 0.6863; 0.6740 0.6619 0.9386; 0.8603 0.8972 0.9233"}}, "run_times": ["one phase's search with PET-MAD, and its r²SCAN+rVV10 relaxations in our DFT code, 2 runs (96 atoms): 123 to 160 s each on 8 vCPUs (AMD EPYC).", "r²SCAN+rVV10 relaxations and responses to fields and strains, for 1 phase, in our DFT code (96 atoms): 751 s on 16 vCPUs (Intel Xeon).", "the phases relaxed again in r²SCAN, in our DFT code, with steps from PET-MAD (96 atoms): 38 s on 8 vCPUs (AMD EPYC).", "r²SCAN relaxations and responses to fields and strains, for 1 phase, in our DFT code (96 atoms): 841 s on 16 vCPUs (AMD EPYC).", "the phases relaxed again in PBEsol, in our DFT code, with steps from PET-MAD (96 atoms): 40 s on 8 vCPUs (AMD EPYC).", "PBEsol relaxations and responses to fields and strains, for 1 phase, in our DFT code (96 atoms): 756 s on 16 vCPUs (AMD EPYC).", "the phases relaxed again in LDA, in our DFT code, with steps from PET-MAD (96 atoms): 37 s on 8 vCPUs (AMD EPYC).", "LDA relaxations and responses to fields and strains, for 1 phase, in our DFT code (96 atoms): 754 s on 16 vCPUs (AMD EPYC).", "HSE06 relaxations and responses to fields and strains, for 1 phase, in our DFT code (96 atoms): 3,489 s on 16 vCPUs (AMD EPYC)."]}